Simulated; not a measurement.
{"formula": "ZnTe", "space_group": "F-43m", "property": "point defect", "of": {"defect": "Zn on Te's site"}, "method": {"name": "HSE06 supercell at one k-point, with the atoms held where r²SCAN+rVV10 left them after a search in PBEsol, and corrected for its size", "program": "VASP 6.6.1, with our DFT code for the band gap and the permittivities, and pydefect 0.10.1 for the correction", "known_error": "This sort of defect wasn't checked systematically, but donors' levels deeper than 0.1 eV were 0.3 eV from measured ones on average, and anion vacancies' 0.5 eV."}, "notes": ["Charges from +2 to −4 were calculated, in a supercell of 54 atoms whose images lie 12.9 Å apart. There, at one mean-value k-point, away from Γ, VASP relaxed 20 defect structures with PBEsol, and then, with r²SCAN+rVV10, the best at each charge that the defect held. A relaxation stops, often at its first step in the second functional, once it is predicted to gain under 4 meV more in the first or 8 meV in the second, and that gain is counted. One that runs out of steps may have up to 50 meV left. The size correction (after Kumagai and Oba) uses a static permittivity of 10.3.", "Only the nearest neighbours are listed, so longer bonds may be left out.", "The remaining notes are on the crystal's structure and ground state.", "The gap in r²SCAN+rVV10 is typically 20 to 30% too narrow, by our tests.", "With spin–orbit coupling a gap in r²SCAN+rVV10 is usually too narrow, so it needn't be nearer the real one than the gap without."], "structure": {"cell": {"a": 6.082}, "sites": [["Zn", "4a", 0, 0, 0], ["Te", "4c", 0.25, 0.25, 0.25]], "relaxed_in": "r²SCAN+rVV10", "starting_structure": "a calculated one from the Materials Project"}, "values": {"host_band_gap_eV": 2.32, "stable_charges": [2, 1, 0, -1, -2], "transition_levels": [{"charges": "+2/+1", "above_valence_band_eV": 0.78, "below_conduction_band_eV": 1.55}, {"charges": "+1/0", "above_valence_band_eV": 1.1, "below_conduction_band_eV": 1.22}, {"charges": "0/-1", "above_valence_band_eV": 1.49, "below_conduction_band_eV": 0.84}, {"charges": "-1/-2", "above_valence_band_eV": 1.99, "below_conduction_band_eV": 0.33}]}, "ground_state": {"method": "r²SCAN+rVV10", "program": "our DFT code", "energy_above_hull_meV_per_atom": 0, "magnetic_order": "none"}, "notes_on_the_results": {"notes": ["VASP then ran HSE06 on six of the defect's structures and on the perfect cell, with the atoms held. Those are the states that were stable in r²SCAN or might become so, and the hybrid hasn't tested any other charge. The valence-band top is the perfect cell's highest level, moved by r²SCAN's step from its k-point to the true top, and the gap of 2.3 eV is HSE06's by our DFT code. These values leave out spin–orbit coupling, which narrows the ground state's gap by 0.28 eV.", "As the Fermi level rises through the gap, the defect's charge goes from +2 to +1, then 0, then −1, then −2. (+2/+1) lies 0.78 eV above the valence-band top and 1.55 eV below the conduction-band bottom. (+1/0) lies 1.10 eV above the valence-band top and 1.22 eV below the conduction-band bottom. (0/−1) lies 1.49 eV above the valence-band top and 0.84 eV below the conduction-band bottom. (−1/−2) lies 1.99 eV above the valence-band top and 0.33 eV below the conduction-band bottom.", "Counting from the valence-band top, the study from r²SCAN+rVV10's energies, in the same gap, has (+2/+1) at 0.57 eV; (+1/0) at 0.90 eV; (0/−1) at 1.28 eV; (−1/−2) at 1.83 eV.", "At a charge of −2, it has 4 Zn at 2.31 to 2.50 Å, where Te had 4 Zn at 2.63 Å, and lies 0.4 Å off the site, and 2 Zn atoms have moved 0.9 to 1.0 Å off their sites. At a charge of −1, with one unpaired electron and 65% of the atoms' spin on three Zn, it has 4 Zn at 2.38 to 2.56 Å, where Te had 4 Zn at 2.63 Å, and lies 0.3 Å off the site, and one Zn atom has moved 1.3 Å off its site. At a charge of 0, it has 3 Zn at 2.37 to 2.54 Å, where Te had 4 Zn at 2.63 Å (of which 1 Zn is now 2.94 Å away), and lies 0.4 Å off the site, and one Zn atom has moved 1.0 Å off its site. At a charge of +1, with one unpaired electron and 67% of the atoms' spin on three Zn, it has 3 Zn at 2.50 to 3.00 Å, where Te had 4 Zn at 2.63 Å (of which 1 Zn is now 3.27 Å away), and lies 0.3 Å off the site. At a charge of +2, it has 3 Zn at 2.73 to 2.85 Å, where Te had 4 Zn at 2.63 Å (of which 1 Zn is now 4.30 Å away), and lies 1.0 Å off the site.", "The remaining notes are on the crystal's structure and ground state.", "The crystal's relaxation began in space group P3_1 with 6 atoms in the primitive cell, and ended within 0.03 Å of the higher symmetry of space group F-43m."]}, "run_times": {"this_property": ["Our DFT code, r²SCAN single point, 2 runs (2 atoms): 4 s (6×6×6 k-mesh) and 6 s (9×9×9 k-mesh) on 4 vCPUs.", "Our DFT code, r²SCAN single point with band energies, 3 runs (2 atoms): from 5 s (7×7×7 k-mesh, bands at 4 k-points) to 7 s (6×6×6 k-mesh, bands at 45 k-points) on 4 vCPUs (AMD EPYC), summing to 18 s.", "Our DFT code, HSE06 single point with band energies (2 atoms, 6×6×6 k-mesh, bands at 3 k-points): 13 s on 16 vCPUs (AMD EPYC).", "Our DFT code, r²SCAN DFPT Γ-point phonons, permittivity and Born charges with their ground state (2 atoms, 7×7×7 k-mesh, further k-points of its own for the field's response): 16 s on 4 vCPUs (AMD EPYC).", "pydefect, finite-size charge corrections, 34 runs: 2 to 4 s each on 4 vCPUs, summing to 79 s.", "Its runs, timed or not, include those on the perfect crystal, and the semilocal search for the defect's structures."]}}